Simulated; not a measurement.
{"what": "The passage of one Sr atom through graphene with a six-atom hole (one ring) whose 6 rim atoms are replaced by N.", "series": ["Metals through graphene with a six-atom hole (one ring) whose 6 rim atoms are replaced by N (the metal changes)", "Sr through openings in graphene (the opening changes)"], "method": "Plane-wave PAW DFT in our DFT code, with a smooth cutoff about 510 eV, Gaussian smearing of 0.05 eV, a dipole correction and a search for lower electronic states at each minimum and top. Structures, and every value that names no other method, are from r²SCAN+rVV10 on a shifted 2×2 k-mesh, at its own lattice constant. The values of HSE06+rVV10, rev-vdW-DF2, RPBE are single points at those structures, and not their own minima or saddles. HSE06's rVV10 has our DFT code's own fitted damping. RPBE has no dispersion. Each value under energies includes the change that r²SCAN+rVV10 gave on a shifted 4×4 k-mesh. The periodic cell is neutral, with one guest, and the sheet free-standing, with no substrate, metal film or field. Energies are static, with no zero-point or thermal terms, and with collinear spin and no spin–orbit coupling.", "search": "The learned potential PET-MAD-S 1.6 proposed the structures: it dropped the atom on up to ten spots of each face (or of one, where they're alike) and put it at 16 random places in the sheet, all within 3.4 Å of the defect's middle. The minima and tops given here were then relaxed in r²SCAN+rVV10, with every atom free and the cell fixed, the tops by a climbing elastic band. The atom was also dropped into the widest channel in r²SCAN+rVV10 itself. The path is the lowest over all those hops, which may be joined through copies by symmetry. Hops that looked far lower than the highest weren't climbed. No path was tried on which the atom stays behind in place of one of the sheet's, so a lower route may exist.", "lab_check": "The barriers are unchecked, as we found no measured one for a metal's passage through a known opening. Against related measurements, mostly on supported sheets or bulk crystals, r²SCAN+rVV10 missed two of our marks. Taking a top under the free atom's energy plus 0.3 eV as passable, it gave 4 of 5 reported outcomes (3 of them inferred with DFT's help), but not the only one that was blocked, Au at bilayer silica. For K on graphene it gave a binding 46% (0.46 eV) stronger, and a height just over 7% lower, than those on graphite, against marks of 25% and 7%. It met our marks on 6 bond lengths in graphene's holes (1.2% off on average; 4 are EXAFS fits of N-doped carbon powders) and on adatoms' sites and magnetism (5 of 6 right, but not Co's site).", "known_errors": "The search can miss a lower path or minimum. A second one, with other random starts and twice the effort, moved 5 of 58 random cases' barriers by over 0.1 eV: one down by 0.4 eV (53%), and four up by 8 to 14%. Another learned potential led DFT to a barrier over 0.1 eV lower in 2 of 27 (by 4 to 5%), and to such a deeper minimum in 1 of 28 (by 7% of its binding). Cells about twice as large moved 10 barriers by 0.05 eV on average (1.5% of their mean, but 45% of the smallest), and their binding energies by up to 7%, though the cases that depend most on the k-mesh weren't among them. In 4 cases VASP, on the same structures, differed by up to 0.02 eV in the barrier (at most 8%) and up to 0.13 eV in the binding energy (29% of that one).", "definitions": "A minimum counts if the guest has pulled none of the sheet's atoms from its place and lies within 4.2 Å of the defect's axis, or else only where no other was found. A landing is the lowest such one that an atom dropped from that side relaxed into, which can lie within the sheet, or at which the proposed paths stopped at over 0.5 Å from the middle on that side, if the way from there has the same top. A barrier is the path's top over that landing, so it leaves out the energy to get away again afterwards. The binding energy is the free atom's and the empty sheet's, less that of the deepest minimum that counts, which needn't lie on the path. A height is over the sheet's middle plane, as that lies about the atom. The solid metal is fcc Sr.", "empty_sheet": {"cell": "C60N6", "unstrained_lattice_constant_A": 2.455, "faces_are_alike": true, "widest_straight_channel_radius_to_the_nuclei_A": 2.84, "buckling_A": 0.01, "cell_moment_muB": {"r²SCAN+rVV10": 0.0, "HSE06+rVV10": 0.0, "rev-vdW-DF2": 0.0, "RPBE": 0.0}, "work_function_of_the_upper_face_eV": 4.77, "about": "This is the lowest form that was found from starts near the plain cut. One whose atoms have hopped to other sites could be lower.", "largest_move_as_the_opening_relaxed_A": 0.07}, "free_atom_moment_muB": {"r²SCAN+rVV10": 0.0, "HSE06+rVV10": 0.0, "rev-vdW-DF2": 0.0, "RPBE": 0.0}, "outcome": "From above the atom relaxes as far as it does from below, so no barrier was found on the way in. What holds it back is the depth of its minimum. In r²SCAN+rVV10 the opening holds the atom 6.7 eV more tightly than the perfect sheet does, so getting away costs more than passing.", "energies": {"barrier_from_above_eV": {"r²SCAN+rVV10": 0.0}, "binding_energy_eV": {"r²SCAN+rVV10": 7.91, "HSE06+rVV10": 7.4, "rev-vdW-DF2": 7.35, "RPBE": 6.71}, "deepest_minimum_over_the_solid_metal_eV": {"r²SCAN+rVV10": -5.93}, "deepest_minimum_over_an_adatom_on_the_perfect_sheet_eV": {"r²SCAN+rVV10": -6.66, "HSE06+rVV10": -6.39, "rev-vdW-DF2": -6.42, "RPBE": -6.35}}, "agreement": {"binding_energy": "The 4 functionals span 1.20 eV (15% of r²SCAN+rVV10's value), and agree on the sign."}, "landing_from_above": {"height_A": 0.0, "nearest_neighbours_A": {"N": [2.81, 2.81, 2.81, 2.81, 2.82, 2.82]}, "guest_hirshfeld_moment_muB": 0.0, "guest_bader_charge_e": 1.7, "largest_move_of_a_sheet_atom_A": 0.03, "cell_moment_muB": {"r²SCAN+rVV10": 0.01, "HSE06+rVV10": 1.0, "rev-vdW-DF2": 0.0, "RPBE": 0.0}, "about_the_moments": "On so coarse a k-mesh a hybrid can give a sheet with little or no gap a false moment.", "work_function_of_the_upper_face_eV": 3.75}, "structures": {"about": "Cartesian positions in Å, from r²SCAN+rVV10, of the guest and of 24 of the sheet's atoms about its way.", "cell": [[14.728, 0.0, 0.0], [-7.364, 12.755, 0.0], [0.0, 0.0, 14.0]], "empty": ["C -1.16 3.50 0.00", "N 0.00 2.84 0.00", "C -1.22 4.94 0.00", "C 2.45 -2.76 0.00", "N 2.46 -1.42 0.00", "N 2.46 1.42 -0.01", "C 3.62 0.74 -0.01", "C 1.16 3.50 -0.01", "C 2.45 2.76 -0.01", "C 3.62 -0.74 -0.01", "C 4.89 -1.41 -0.01", "C -4.89 -1.41 0.00", "C -4.89 1.41 0.00", "C -3.62 0.74 0.01", "C -2.45 -2.76 0.01", "C -1.16 -3.50 0.01", "C -3.62 -0.74 0.01", "N -2.46 -1.42 0.01", "N -2.46 1.42 0.00", "C -3.66 3.53 0.00", "C -2.45 2.76 0.00", "C 1.22 -4.94 0.00", "N 0.00 -2.84 0.00", "C 1.16 -3.50 0.00"], "landing_from_above": ["Sr 0.00 0.00 0.00", "C -1.17 3.50 0.00", "N 0.00 2.81 0.00", "C -1.22 4.93 0.00", "C 2.44 -2.77 0.00", "N 2.44 -1.41 0.00", "N 2.44 1.41 0.00", "C 3.62 0.73 0.00", "C 1.18 3.50 0.01", "C 2.44 2.77 0.00", "C 3.62 -0.73 0.00", "C 4.89 -1.41 0.00", "C -4.88 -1.41 0.00", "C -4.89 1.41 0.00", "C -3.62 0.73 0.00", "C -2.44 -2.77 0.00", "C -1.18 -3.50 0.00", "C -3.62 -0.73 0.00", "N -2.44 -1.41 0.00", "N -2.44 1.41 0.00", "C -3.66 3.53 0.00", "C -2.44 2.77 0.00", "C 1.22 -4.93 -0.01", "N 0.00 -2.81 0.00", "C 1.18 -3.50 0.00"]}, "run_times": ["relaxation with r²SCAN+rVV10 in our DFT code (2 atoms): 4 s on 8 vCPUs (AMD EPYC).", "starting structures, relaxed by the learned potential PET-MAD-S 1.6 (66 atoms): 56 s on 4 vCPUs (AMD EPYC).", "r²SCAN+rVV10 relaxations in our DFT code, with searches for lower electronic states, 8 runs (66 to 67 atoms): 69 to 921 s each on 16 vCPUs (AMD EPYC, Intel Xeon).", "a search for resting places and paths, by the learned potential PET-MAD-S 1.6 (67 atoms): 98 s on 8 vCPUs (Intel Xeon).", "single points in our DFT code, with searches for lower electronic states, by r²SCAN+rVV10, rev-vdW-DF2, RPBE, 3 runs (1 to 67 atoms): 69 to 674 s each on 16 vCPUs (AMD EPYC, Intel Xeon).", "HSE06+rVV10 single point in our DFT code, started from r²SCAN+rVV10's, with searches for lower electronic states (67 atoms): 40 s on one H100.", "HSE06+rVV10 single point in our DFT code, started from r²SCAN+rVV10's, with searches for lower electronic states, 2 runs (1 to 66 atoms): 14 to 32 s each on one H200.", "r²SCAN+rVV10 relaxation of the solid metal in our DFT code (1 atoms): 63 s on 8 vCPUs (AMD EPYC)."]}